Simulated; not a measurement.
{"formula": "Y3Cu3Sb4", "space_group": "I-43d", "property": "point defect", "of": {"defect": "Pr on Y's site"}, "method": {"name": "HSE06 supercell at one k-point, with the atoms held where r²SCAN left them after a search in PBEsol, and corrected for its size, with the 4f electrons of Pr held in the core, as many as Pr³⁺ has", "program": "VASP 6.6.1, with our DFT code for the band gap and the permittivities, and pydefect 0.10.1 for the correction", "known_error": "This sort of defect wasn't checked systematically, but donors' levels deeper than 0.1 eV were 0.3 eV from measured ones on average, and anion vacancies' 0.5 eV; any level at which the 4f shell of Pr gains or loses an electron is missing, and so is any charge that needs one."}, "notes": ["Charges from +2 to −2 were calculated, in a supercell of 60 atoms whose images lie 9.6 Å apart. There, at one mean-value k-point, away from Γ, VASP relaxed 15 defect structures with PBEsol, and then, with r²SCAN, the best at each charge that the defect held. A relaxation stops, often at its first step in the second functional, once it is predicted to gain under 4 meV more in the first or 8 meV in the second, and that gain is counted. One that runs out of steps may have up to 50 meV left. The size correction (after Kumagai and Oba) uses a static permittivity of 28, from our DFT code's perturbation theory with r²SCAN. That functional gives this crystal a direct gap of only 0.48 eV, so the permittivity is a rough one, from a coarse k-mesh that avoids the points of high symmetry.", "The 4f electrons of Pr are held in the core, so any band edge, level or trapping that they would bring is left out.", "An electron that might trap itself beside it wasn't sought. Only the nearest neighbours are listed, so longer bonds may be left out."], "caution": "The crystal's structure or ground state is in some doubt; see the notes after the results.", "values": {"host_band_gap_eV": 0.63, "stable_charges": [0], "transition_levels": []}, "structure": {"cell": {"a": 9.569}, "sites": [["Y", "12a", 0.375, 0, 0.25], ["Cu", "12b", 0.875, 0, 0.25], ["Sb", "16c", 0.0782, 0.0782, 0.0782]], "relaxed_in": "r²SCAN", "starting_structure": "a calculated one from the Materials Project"}, "ground_state": {"method": "r²SCAN", "program": "our DFT code", "energy_above_hull_meV_per_atom": 8, "magnetic_order": "none"}, "notes_on_the_results": {"notes": ["VASP then ran HSE06 on one of the defect's structures and on the perfect cell, with the atoms held. Those are the states that were stable in r²SCAN or might become so, and the hybrid hasn't tested any other charge. The valence-band top is the perfect cell's highest level, moved by r²SCAN's step from its k-point to the true top, and the gap of 0.6 eV is HSE06's by our DFT code. These values leave out spin–orbit coupling, which narrows the ground state's gap by 0.09 eV.", "The defect is neutral at every Fermi level, with no level found in the gap. No positive state was found to be stable in the gap. No negative state was found to be stable in the gap.", "Counting from the valence-band top, the study from r²SCAN's energies, in the same gap, has no level in the gap.", "At a charge of 0, it has 4 Cu at 2.97 Å and 8 Sb at 3.29 to 3.39 Å, where Y had 4 Cu at 2.93 Å and 8 Sb at 3.26 to 3.37 Å.", "The remaining notes are on the crystal's structure and ground state.", "In r²SCAN, a gap as narrow as this crystal's is often half the real one, or less."]}, "run_times": {"this_property": ["Our DFT code, r²SCAN single point (20 atoms, 3×3×3 k-mesh): 8 s on 4 vCPUs (Intel Xeon 6975P-C).", "Our DFT code, HSE06 single point with band energies (20 atoms, 32 k-points, bands at 1 k-point): 2.5 min on 16 vCPUs (AMD EPYC).", "Our DFT code, r²SCAN single point with band energies (20 atoms, 4×4×4 k-mesh, bands at 4 k-points): 22 s on 4 vCPUs (AMD EPYC).", "Our DFT code, r²SCAN DFPT permittivity and Born charges with their ground state (20 atoms, 3×3×3 k-mesh): 4.9 min on 16 vCPUs (AMD EPYC).", "Our DFT code, r²SCAN DFPT Γ-point phonons with their ground state (20 atoms, 3×3×3 k-mesh): 21 min on 16 vCPUs (AMD EPYC).", "pydefect, finite-size charge corrections, 12 runs: 2 to 3 s each on 4 vCPUs, summing to 25 s.", "Its runs, timed or not, include those on the perfect crystal, and the semilocal search for the defect's structures."]}}